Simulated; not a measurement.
{"formula": "Rb3CdH5", "space_group": "I4/mcm", "property": "effective masses", "method": {"name": "r²SCAN without spin–orbit coupling or phonons, as the bare bands' conductivity masses, averaged over each edge's carriers at 300 K", "program": "The DFT code and BoltzTraP2 26.3.1", "known_error": "In our tests against HSE06 with spin–orbit coupling, r²SCAN's mean masses were 8% off for the electrons of 12 semiconductors and 13% off for the holes of nine, which were mostly too light."}, "notes": ["A carrier's mass is the harmonic mean over directions.", "The distance to the next band is the least at one k-point, among the states within 0.1 eV of the edge.", "Coordinates of k are in the reciprocal axes of the conventional cell.", "The remaining notes are on the crystal's structure and ground state.", "The gap in r²SCAN is typically 20 to 30% too narrow, by our tests."], "structure": {"cell": {"a": 7.958, "c": 12.14}, "sites": [["Rb", "4a", 0, 0, 0.25], ["Rb", "8h", 0.1797, 0.6797, 0], ["Cd", "4b", 0, 0.5, 0.25], ["H", "4c", 0, 0, 0], ["H", "16l", 0.1295, 0.6295, 0.3409]], "relaxed_in": "r²SCAN", "starting_structure": "a calculated one from the Alexandria database"}, "values": {"electron_mass_mₑ": 0.7, "electron_masses_by_direction_mₑ": {"in the ab plane": 0.88, "along c": 0.5}, "electron_density_of_states_mass_mₑ": 1.6, "effective_density_of_conduction_states_at_300_K_per_cm3": 5.3e+19, "conduction_bottom_at": "near k = (0.25, 0, 0)", "distance_to_the_next_conduction_band_eV": 0.0, "hole_mass_mₑ": 1.4, "hole_masses_by_direction_mₑ": {"in the ab plane": 1.6, "along c": 1.2}, "hole_density_of_states_mass_mₑ": 1.3, "effective_density_of_valence_states_at_300_K_per_cm3": 3.9e+19, "valence_top_at": "Γ", "distance_to_the_next_valence_band_eV": 0.64}, "ground_state": {"method": "r²SCAN", "program": "dft", "energy_above_hull_meV_per_atom": 0, "magnetic_order": "none"}, "run_times": {"this_property": ["r²SCAN single point with band energies, 2 runs (18 atoms, 3×3×3 k-mesh): 9 s (bands at 21 k-points) and 12 s (bands at 1 k-point) on 4 vCPUs (Intel Xeon).", "r²SCAN single point with band energies, 5 runs (18 atoms, 3×3×3 k-mesh): from 6 s (bands at 120 k-points) to 14 s (bands at 320 k-points) on 16 vCPUs (AMD EPYC), summing to 58 s.", "BoltzTraP2, band interpolation and Boltzmann transport (18 atoms, 7 bands, 385 irreducible k-points): 8 s on 4 vCPUs (Intel Xeon).", "Together these used 17 vCPU-minutes."]}}